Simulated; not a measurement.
{"formula": "Cr2CoIr8", "space_group": "C2/m", "property": "relaxed structure and formation energy", "method": {"name": "r²SCAN", "program": "dft", "known_error": "On magnetic metals in our tests, it missed measured formation enthalpies by 0.08 eV per atom and volumes by 2% on average. Its competing phases and elements may have used any of our builds. Put on one zero, their energies agreed within 0.13 meV per atom in nine of ten, but about one magnetic run in fifty ended in another state."}, "notes": ["A learned potential took the relaxation's first steps, and DFT finished it. No distortion of lower symmetry was looked for, except any that an order of spins or orbitals brings, so the crystal may be unstable against one.", "The values with spin–orbit coupling rest on a further run, with no atom moved and the spins started along c. All the others leave it out.", "The hull is built from a list of measured and predicted phases of these elements, in the same method. Most of those were relaxed by a learned potential and then loosely by DFT, which in a few left the potential's cell as it was.", "In our tests the cohesive energies of 22 transition metals missed by 0.4 eV per atom on average, and a compound carries its elements' errors in proportion.", "The states at the Fermi level are averaged over about 0.1 eV.", "A label such as Ir1 counts that element's sites, in the structure's order.", "The formation energy is relative to antiferromagnetic bcc Cr, ferromagnetic fcc Co (lower in r²SCAN than its usual form) and fcc Ir.", "Our list of phases has no other structure of this formula, so none was compared.", "r²SCAN puts the magnetic metals Cr, Fe and Co too low in energy beside many of their compounds, so one that has been made can seem unstable, most of all where that element is among its competing phases. In our tests, the formation energies of CoSb, Co₂P, Zr₂Co, HfCo₂, FeGe, FeSi and Cr₃Si lay about 0.1 to 0.2 eV per atom above measured ones, but those of Pt's alloys with Cr or Fe (CrPt₃, FePt, FePt₃ and Fe₃Pt) lay about as far below.", "r²SCAN can give a metal moments that are too large, or that the real one lacks, and can choose the wrong order."], "values": {"formation_energy_eV_per_atom": -0.112, "energy_above_hull_meV_per_atom": 75, "cohesive_energy_eV_per_atom": 6.36, "band_gap_eV": 0.0, "states_at_fermi_level_per_eV_per_atom": 0.72, "unenhanced_sommerfeld_coefficient_mJ_per_K2_per_mol_of_atoms": 1.69, "density_g_per_cm3": 18.73, "volume_Å3_per_atom": 13.71, "magnetic_order": "antiferromagnetic", "kind_of_order_is_decided_in_this_method": true, "net_moment_μB_per_formula_unit": 0.0, "formation_energy_with_spin_orbit_eV_per_atom": -0.117, "band_gap_with_spin_orbit_eV": 0.0, "states_at_fermi_level_with_spin_orbit_per_eV_per_atom": 0.73, "dimensions_of_bonding": 3, "is_polar": false, "nearest_neighbours_Å": {"Cr–Ir": 2.63, "Ir–Ir": 2.66, "Co–Ir": 2.68}, "neighbours": {"Cr": "10 Ir at 2.63 to 2.71 Å and 2 Cr at 2.70 Å [cuboctahedron]", "Co": "12 Ir at 2.68 to 2.71 Å [cuboctahedron]", "Ir1": "3 Cr (1 at 2.63 and 2 at 2.69 Å), 8 Ir at 2.66 to 2.75 Å and 1 Co at 2.70 Å [cuboctahedron]", "Ir2": "8 Ir (2 at 2.66, 2 at 2.68 and 4 at 2.70 Å), 3 Cr (1 at 2.67 and 2 at 2.68 Å) and 1 Co at 2.69 Å [cuboctahedron]", "Ir3": "3 Cr (2 at 2.64 and 1 at 2.68 Å), 7 Ir (1 at 2.66, 2 at 2.67 and 4 at 2.70 Å) and 2 Co at 2.71 Å [cuboctahedron]", "Ir4": "2 Co at 2.68 Å, 9 Ir at 2.68 to 2.72 Å and 1 Cr at 2.71 Å [cuboctahedron]"}, "shortest_distances_of_other_pairs_Å": {"Cr–Co": 3.76, "Co–Co": 3.81}, "lowest_mixture_of_other_formulas": [{"formula": "CrIr3", "space_group": "Pm-3m", "share_of_atoms": 0.545, "formation_energy_eV_per_atom": -0.249, "structure_is_from": "the Materials Project"}, {"formula": "CrIr7", "space_group": "Fm-3m", "share_of_atoms": 0.364, "formation_energy_eV_per_atom": -0.14, "structure_is_from": "Alexandria"}, {"formula": "Co", "share_of_atoms": 0.091}], "energy_above_that_mixture_meV_per_atom": 75}, "structure": {"cell": {"a": 13.678, "b": 3.806, "c": 6.002, "beta": 105.19}, "sites": [["Cr", "4i", 0.2704, 0, 0.3595], ["Co", "2a", 0, 0, 0], ["Ir", "4i", 0.0938, 0, 0.4555], ["Ir", "4i", 0.1816, 0, 0.9068], ["Ir", "4i", 0.3613, 0, 0.8136], ["Ir", "4i", 0.4545, 0, 0.2706]], "relaxed_in": "r²SCAN", "before_relaxation": {"source": "a calculated one from the Alexandria database", "space_group": "C2/m", "cell": {"a": 13.702, "b": 3.805, "c": 6.028, "beta": 105.33}, "sites": [["Cr", "4i", 0.2707, 0, 0.356], ["Co", "2a", 0, 0, 0], ["Ir", "4i", 0.0969, 0, 0.4567], ["Ir", "4i", 0.1818, 0, 0.9044], ["Ir", "4i", 0.3601, 0, 0.8085], ["Ir", "4i", 0.4545, 0, 0.2699]]}}, "run_times": {"relaxation_and_ground_state": ["The learned potential PET-OMat, first guess at the structure, which DFT may not use (11 atoms): 10 s on 4 vCPUs (AMD EPYC).", "r²SCAN single point, 2 runs (11 atoms): 16 s (72 k-points, spin-polarised) and 17 s (225 k-points, light settings) on 4 vCPUs (AMD EPYC).", "r²SCAN single point, 19 runs (spin-polarised): from 8 s (11 atoms, 240 k-points, light settings) to 2.3 min (22 atoms, 294 k-points) on 16 vCPUs, summing to 9.1 min.", "r²SCAN relaxation, 4 runs (spin-polarised): from 24 s (11 atoms, 280 k-points, 6 steps) to 70 s (11 atoms, 600 k-points, 4 steps) on 16 vCPUs, summing to 2.9 min.", "r²SCAN single point with band energies (22 atoms, 294 k-points, bands at 226 k-points, spin-polarised): 2.1 min on 16 vCPUs (Intel Xeon).", "r²SCAN single point with density of states (22 atoms, 70 k-points, 560-point k-mesh for the density of states, spin-polarised): 40 s on 16 vCPUs (AMD EPYC).", "r²SCAN+SOC single point with density of states (22 atoms, 70 k-points, 560-point k-mesh for the density of states): 2.8 min on 16 vCPUs (AMD EPYC).", "Together these used 4.7 vCPU-hours."]}}